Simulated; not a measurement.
{"series": "Monolayers with Ru as an interstitial", "what_changes": "the host", "about": "These values are gathered from the members' own records, and the series may have further members that aren't given here. A pair of members is compared in the methods that have both. The methods disagree on it if two put it in opposite orders, each by more than any stated margin, and it's otherwise too close to tell if one is within that margin. Signs are counted likewise. A percentage is null where the mean size is within the margin. Agreement between methods doesn't show that they're right.", "quantities": [{"quantity": "the neutral defect's formation energy, with every element from its own phase, in eV", "methods_and_checks": ["Plane-wave DFT, of single defects or pairs in free-standing monolayers, in cells of 72 to 252 sites at Γ, with no spin–orbit coupling. Each charge's lowest shape and spin was searched for, and charged cells are corrected to a lone defect. HSE06, r²SCAN+rVV10 and rev-vdW-DF2 are relaxed on their own lattices. The screened hybrid, whose exact exchange follows the sheet's screening, is a single point on HSE06's structure. X_Y is X on a site of Y, v a vacancy, ad an adatom and i an interstitial. The levels missed their lab check, by about 15% of the gap against 12 that were measured on substrates, and ordered those no better than chance. HSE06's type of doping was right in 24 of 26 cases. No formation energy was checked against a measurement."], "members": [{"member": "Ru_i in MoS₂", "note": "Its reservoir is a metal that HSE06 suits poorly. At the charge 0 the same atoms were 1.4 eV lower as another defect, in HSE06, which isn't counted.", "HSE06": 4.7, "r²SCAN+rVV10": 4.82, "rev-vdW-DF2": 5.0}, {"member": "Ru_i in WS₂", "note": "Its reservoir is a metal that HSE06 suits poorly. At the charge 0 the same atoms were 2.0 eV lower as another defect, in HSE06, which isn't counted.", "HSE06": 5.62, "r²SCAN+rVV10": 5.78, "rev-vdW-DF2": 5.72}, {"member": "Ru_i in WSe₂", "note": "Its reservoir is a metal that HSE06 suits poorly. At the charge 0 the same atoms were 0.5 eV lower as another defect, in HSE06, which isn't counted.", "HSE06": 4.65, "r²SCAN+rVV10": 4.79, "rev-vdW-DF2": 4.62}, {"member": "Ru_i in MoSe₂", "note": "Its reservoir is a metal that HSE06 suits poorly. At the charge 0, r²SCAN+rVV10 has another shape or spin than HSE06, and rev-vdW-DF2 starts from that. At the charge 0 the same atoms were 0.2 eV lower as another defect, in HSE06, which isn't counted.", "HSE06": 4.27, "r²SCAN+rVV10": 4.44, "rev-vdW-DF2": 4.33}, {"member": "Ru_i in MoTe₂", "note": "Its reservoir is a metal that HSE06 suits poorly. At the charge 0, r²SCAN+rVV10 has another shape or spin than HSE06, and rev-vdW-DF2 starts from that.", "HSE06": 1.84, "r²SCAN+rVV10": 2.23, "rev-vdW-DF2": 2.21}, {"member": "Ru_i in InSe", "note": "Its reservoir is a metal that HSE06 suits poorly.", "HSE06": 1.55, "r²SCAN+rVV10": 2.05, "rev-vdW-DF2": 2.15}, {"member": "Ru_i in HfS₂", "note": "Its reservoir is a metal that HSE06 suits poorly. At the charge 0 the same atoms were 0.8 eV lower as another defect, in HSE06, which isn't counted.", "HSE06": 2.29, "r²SCAN+rVV10": 2.81, "rev-vdW-DF2": 2.57}, {"member": "Ru_i in PtSe₂", "note": "Its reservoir is a metal that HSE06 suits poorly. At the charge 0 the same atoms were 0.3 eV lower as another defect, in HSE06, which isn't counted.", "HSE06": 2.61, "r²SCAN+rVV10": 2.8, "rev-vdW-DF2": 2.65}, {"member": "Ru_i in SnS₂", "note": "Its reservoir is a metal that HSE06 suits poorly. At the charge 0, r²SCAN+rVV10 has another shape or spin than HSE06, and rev-vdW-DF2 starts from that. At the charge 0 the same atoms were 2.6 eV lower as another defect, in HSE06, which isn't counted.", "HSE06": 1.78, "r²SCAN+rVV10": 2.36, "rev-vdW-DF2": 2.08}], "agreement": {"margin": 0.1, "all methods": {"on_each_member's_sign": {"agree": 9, "disagree": 0}, "on_each_pair's_order": {"agree": 31, "disagree": 1, "too_close_to_tell": 4}}, "r²SCAN+rVV10 against HSE06": {"on_each_member's_sign": {"agree": 9, "disagree": 0}, "on_each_pair's_order": {"agree": 33, "disagree": 0, "too_close_to_tell": 3}, "mean_difference": 0.308, "mean_absolute_difference_as_percent_of_the_mean_size": 9.5, "mean_absolute_difference_in_changes_between_members_as_percent_of_their_mean_size": 11.9}, "rev-vdW-DF2 against HSE06": {"on_each_member's_sign": {"agree": 9, "disagree": 0}, "on_each_pair's_order": {"agree": 31, "disagree": 0, "too_close_to_tell": 5}, "mean_difference": 0.224, "mean_absolute_difference_as_percent_of_the_mean_size": 7.1, "mean_absolute_difference_in_changes_between_members_as_percent_of_their_mean_size": 12.8}}}, {"quantity": "the (+1/0) level, in eV above the middle of each method's own gap"}, {"quantity": "the (0/-1) level, in eV above the middle of each method's own gap"}]}